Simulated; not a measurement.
{"formula": "EuSnF7", "space_group": "P2_1/c", "property": "relaxed structure and formation energy", "method": {"name": "r²SCAN", "program": "dft", "known_error": "On oxides and halides in our tests, it missed measured formation enthalpies by 0.07 eV per atom and volumes by 1% on average. Its competing phases and elements may have used any of our builds. Put on one zero, their energies agreed within 0.13 meV per atom in nine of ten, but about one magnetic run in fifty ended in another state."}, "notes": ["A learned potential took the relaxation's first steps, and DFT finished it. No distortion of lower symmetry was looked for, except any that an order of spins or orbitals brings, so the crystal may be unstable against one.", "The values with spin–orbit coupling rest on a further run, with no atom moved and the spins started along c. All the others leave it out.", "The hull is built from a list of measured and predicted phases of these elements, in the same method. Most of those were relaxed by a learned potential and then loosely by DFT, which in a few left the potential's cell as it was.", "A label such as F1 counts that element's sites, in the structure's order.", "r²SCAN puts Eu's filled 4f levels too high, which narrows the gap of a compound of divalent Eu or closes it, and its volume can be 5% too small. It also binds trivalent Eu too weakly, by about 0.6 eV for each Eu atom beyond its usual error, in our test against measurement.", "Beside the open 4f shell of trivalent Ce, Eu or Yb, the gap in r²SCAN usually opens at the 4f levels, and was 4 to 8 times too narrow in our tests on five oxides.", "With spin–orbit coupling a gap in r²SCAN is usually too narrow, so it needn't be nearer the real one than the gap without.", "r²SCAN can choose the wrong magnetic order, or give one to a crystal that really has none."], "caution": "Some of these results are doubtful; see the notes after them.", "structure": {"cell": {"a": 9.043, "b": 5.621, "c": 12.167, "beta": 118.07}, "sites": [["Eu", "4e", 0.1876, 0.2417, 0.2656], ["Sn", "4e", 0.2724, 0.7424, 0.0434], ["F", "4e", 0.0265, 0.737, 0.9472], ["F", "4e", 0.0366, 0.5931, 0.7353], ["F", "4e", 0.259, 0.5485, 0.1738], ["F", "4e", 0.269, 0.0239, 0.1384], ["F", "4e", 0.2825, 0.0523, 0.4582], ["F", "4e", 0.2876, 0.5527, 0.4179], ["F", "4e", 0.4819, 0.2302, 0.3606]], "relaxed_in": "r²SCAN", "before_relaxation": {"source": "a calculated one from the Materials Project", "space_group": "P2_1/c", "cell": {"a": 9.048, "b": 5.617, "c": 12.171, "beta": 118.09}, "sites": [["Eu", "4e", 0.1879, 0.2417, 0.2657], ["Sn", "4e", 0.2725, 0.7429, 0.0434], ["F", "4e", 0.0258, 0.7376, 0.9469], ["F", "4e", 0.0379, 0.595, 0.7355], ["F", "4e", 0.2586, 0.5495, 0.1742], ["F", "4e", 0.2695, 0.026, 0.1383], ["F", "4e", 0.2837, 0.0528, 0.4584], ["F", "4e", 0.2876, 0.552, 0.4173], ["F", "4e", 0.4813, 0.2304, 0.3597]]}}, "values": {"formation_energy_eV_per_atom": -3.297, "energy_above_hull_meV_per_atom": 0, "cohesive_energy_eV_per_atom": 4.59, "band_gap_eV": 0.91, "gap_is_direct": true, "least_direct_gap_eV": 0.91, "density_g_per_cm3": 4.91, "volume_Å3_per_atom": 15.16, "magnetic_order": "ferromagnetic", "kind_of_order_is_decided_in_this_method": false, "net_moment_μB_per_formula_unit": 6.0, "formation_energy_with_spin_orbit_eV_per_atom": -3.303, "band_gap_with_spin_orbit_eV": 0.78, "dimensions_of_bonding": 3, "is_polar": false, "nearest_neighbours_Å": {"Sn–F": 1.97, "Eu–F": 2.23}, "neighbours": {"Eu": "8 F at 2.23 to 2.40 Å", "Sn": "6 F (4 at 1.97 and 2 at 1.98 Å) [SnF₆ octahedron]", "F1, F3, F4, F5, F6 and F7": "1 Sn at 1.97 to 1.98 Å and 1 Eu at 2.31 to 2.40 Å", "F2": "2 Eu at 2.23 and 2.25 Å (146° apart)"}, "lowest_mixture_of_other_formulas": [{"formula": "SnF4", "space_group": "I4/mmm", "share_of_atoms": 0.556, "formation_energy_eV_per_atom": -2.623, "structure_is_from": "the Materials Project"}, {"formula": "EuF3", "space_group": "P6_3cm", "share_of_atoms": 0.444, "formation_energy_eV_per_atom": -3.995, "structure_is_by_analogy": true}], "energy_above_that_mixture_meV_per_atom": -65}, "measured": ["Measured on EuSnF7 (P21): volume 15.08 Å³/atom (293 K, diffraction)."], "notes_on_the_results": {"notes": ["Through its 8 F, Eu shares corners with 2 Eu and 6 Sn. Through its 6 F, Sn shares corners with 6 Eu.", "The formation energy is relative to distorted bcc Eu (antiferromagnetic in r²SCAN), grey Sn and F₂ molecules.", "The EuF₃ in the mixture lies 3 meV per atom below a measured form, which is in space group Pnma (COD 1532444).", "Another structure of this formula, a measured one (COD 4030437) in space group P2_1, lies 8 meV per atom above the crystal.", "The relaxed crystal is itself among the listed phases, one from the Materials Project, and the Materials Project or the COD lists a sample in its space group.", "Its Eu has a moment of about 6 μB, which marks it as trivalent, or nearly so. The real trivalent ion has no moment in its ground state, since its orbital moment, which is left out here, cancels its spin. r²SCAN also puts its one empty majority-spin 4f level at or just above the Fermi level, which closes any real gap or makes it far too narrow.", "The magnetic order is undecided, since the lowest states are too close to rank with confidence.", "The band gap is direct, at Γ. Both edges of the gap belong to the majority spin. The valence bands are as high at the zone-boundary point k = (0.5, 0, 0), to within 0.01 eV. Here k is in the reciprocal axes of the conventional cell.", "Its band edges weren't searched for again with spin–orbit coupling, so its gap with that may be too wide."]}, "run_times": {"relaxation_and_ground_state": ["The learned potential PET-OMat, first guess at the structure, which DFT may not use (36 atoms): 31 s on 4 vCPUs (AMD EPYC).", "r²SCAN single point, 23 runs (spin-polarised): from 16 s (36 atoms, 36 k-points, light settings) to 2.1 min (36 atoms, 96 k-points) on 16 vCPUs, summing to 15 min.", "r²SCAN relaxation (36 atoms, 36 k-points, spin-polarised, 6 steps): 45 s on 16 vCPUs (AMD EPYC).", "r²SCAN single point with band energies, 3 runs (36 atoms, spin-polarised): from 29 s (24 k-points, bands at 17 k-points) to 98 s (96 k-points, bands at 97 k-points) on 16 vCPUs (AMD EPYC), summing to 2.9 min.", "r²SCAN+SOC single point with band energies (36 atoms, 24 k-points, bands at 17 k-points): 96 s on 16 vCPUs (AMD EPYC).", "Together these used 5.5 vCPU-hours."]}}